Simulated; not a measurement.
{"property": "hyperfine couplings of a paramagnetic defect, as ESR and ENDOR would see them", "host": "β-Si₃N₄", "formula": "Si3N4", "defect": "an interstitial Au", "symbol": "Au_i", "charge": 0, "spin_S": "1/2", "method": "Every coupling is calculated by DFT, and not measured, in the plane-wave PAW program VASP 6.6.1 (a patched build), with the tensors as in Szász, Hornos, Marsman and Gali (Phys. Rev. B 88, 075202). Each is under its method's name: the screened hybrid HSE06; DD-PBE0, an unscreened hybrid with a share of 1/ε∞ = 0.248 of exact exchange (with ε∞ from r²SCAN in our DFT code); the meta-GGA r²SCAN; or the GGA PBEsol. With less exact exchange a trapped carrier tends to spread further. The cell has 168 sites, on r²SCAN's lattice from our DFT code, with the Γ point alone, a cutoff of 400 eV and the PAW files Au, N and Si_GW. The starting structure and the spin came from an earlier search over sites, shapes and spins, in r²SCAN and HSE06 in our DFT code. HSE06 relaxed it at that spin, aiming at forces under 0.05 eV/Å. Each method was then made self-consistent at that one structure and spin, from HSE06's orbitals. The contact term includes VASP's perturbative term for the core's polarisation at Au and N, which VASP finds with a GGA's potential in every method. It leaves out the frozen core's polarisation at Si. No quadrupole coupling is given for Au, as the field gradient there depends too much on the PAW file or on spin–orbit coupling. The calculation is scalar-relativistic, with no spin–orbit coupling, and so has no g shift and no orbital term. It has no vibrations either. Nuclear spins, moments and abundances are from EasySpin's table, after Stone (IAEA INDC(NDS)-0658 and 0650).", "lab_check": "For transition-metal guests' own nuclei, the method missed its check against 28 measured couplings: HSE06's median error in a coupling's size was 39%, with 8 within 30%. DD-PBE0's was 39%, r²SCAN's 51% and PBEsol's 48%. Even the 16 d³ and d⁵ ions of V to Fe, which have little orbital moment, were all too small in size in HSE06, by 30 to 57%. The 5 d⁷ and d⁸ ions of Co, Ni and Cu, whose orbital term is left out, were all too large, by 15 to 216%. For nuclei other than transition-metal guests' own, the method passed its check against 73 measured couplings of 45 centres: HSE06's median error in a coupling's size was 7%, with 65 within 30%. DD-PBE0's was 7%, r²SCAN's 10% and PBEsol's 19%. HSE06's median error in 16 measured quadrupole couplings' sizes was 8%, and 58 of 71 centres had the point group of their source's model. Signs weren't checked, and many of the measured values were read from abstracts or from others' tables. Another 8 measured centres have no finished calculation.", "known_error": "In tests in HSE06 on a few centres, the largest coupling of the atom with the most spin changed by up to 7% in a cell twice as large (5 centres, in SiC, AlN, Si₃N₄ and HfO₂), by up to 3% with a higher cutoff and finer grids (9 centres), and by under 1% when relaxed further (10). In the first two of those tests, weaker couplings changed by up to 11% and 6%. All of those were at the Γ point. For five more centres in smaller cells of InGaZnO₄, In₂O₃ and ZnO, three of them at a mean-value point, the higher cutoff and finer grids changed none by over 4%. In narrower gaps the spin reaches further, and the errors are larger: for Se⁺ in Si, in PBEsol, 512 sites on a mesh changed the nearest Si's coupling by about 20%, and a weaker one by over a factor of two. Each PAW file was tested on a few small radicals or free ions, against all-electron X2C in PySCF in the same functional, with the coupling's operator by our own code. Each isotope below has VASP's error in a for the worst test with s-like spin, and for the worst with pure p or d spin, whose a comes from polarisation alone, where there was such a test. Those errors are percentages of the all-electron HSE06 value, and a positive one lies on the side away from zero. With p or d spin, much of r²SCAN's and PBEsol's difference from HSE06 in a is this error in the core's treatment, so b and the atoms' spins compare the functionals more fairly. The field gradients weren't tested in that way. Quadrupole couplings of B, Zn, Ga, Ge and In may be somewhat off. Searching 47 defects again, with three times the random moves, found a state that was over 0.1 eV lower at 5 of their 154 stable charges (3%), all in oxides.", "definitions": "Couplings are for H = S·A·I, with the state's whole spin S, and include the sign of the isotope's magnetic moment. The isotropic part a is the contact term. The axial part b is half of the dipolar principal value of largest size, so an axial tensor has a + 2b along its axis and a − b across it. At g = 2, 28.0 MHz splits a line by 1 mT. Vzz is the electric field gradient's principal value of largest size, and η is |Vxx − Vyy|/|Vzz|. In the methods other than HSE06, b and Vzz are from the principal values whose axes lie nearest to HSE06's. An atom's spin is the net spin, in electrons, of all the space that is nearer to it than to any other atom, so a vacancy's is shared among its neighbours. The parts by angular momentum are those within its PAW sphere, which misses much of a diffuse orbital and can take in some of a neighbour's. Places are in Å from the defect's middle. They and the axes are in the Cartesian frame of the primitive cell below. A small v is a vacancy.", "notes": ["A list of an atom's neighbours stops at twelve, so more can lie within its range of lengths."], "structure_in_HSE06": {"in_words": "One Au lies between the sites, with 9 N at 2.54 to 2.88 Å and 3 Si at 2.70 Å.", "atoms_as_element_x_y_z_spin": ["Au 0.00 0.00 0.00 0.44"]}, "spin_on_all_atoms_by_element": {"HSE06": {"Au": 0.45, "N": 0.49, "Si": 0.07}, "DD-PBE0": {"Au": 0.44, "N": 0.49, "Si": 0.07}, "r²SCAN": {"Au": 0.43, "N": 0.51, "Si": 0.06}, "PBEsol": {"Au": 0.41, "N": 0.51, "Si": 0.08}}, "isotopes": {"¹⁹⁷Au": {"I": "3/2", "γ/2π_MHz/T": 0.741, "Q_barn": 0.547, "natural_abundance_percent": 100.0, "tests_on_radicals": {"with pure d spin": {"all_electron_a_in_HSE06_MHz": -179, "VASP's_error_percent": {"HSE06": -9, "PBEsol": 14}}, "with s-like spin": {"all_electron_a_in_HSE06_MHz": 2786, "VASP's_error_percent": {"HSE06": 5, "r²SCAN": 8, "PBEsol": 12}}, "VASP's_error_in_b_in_HSE06_percent": 25}}, "¹⁴N": {"I": "1", "γ/2π_MHz/T": 3.078, "Q_barn": 0.02044, "natural_abundance_percent": 99.632, "tests_on_radicals": {"with s-like spin": {"all_electron_a_in_HSE06_MHz": 127, "VASP's_error_percent": {"HSE06": 2, "r²SCAN": 13, "PBEsol": 5}}, "with pure p spin": {"all_electron_a_in_HSE06_MHz": 26.2, "VASP's_error_percent": {"HSE06": 6, "r²SCAN": 67, "PBEsol": 22}}, "VASP's_error_in_b_in_HSE06_percent": 3}}, "²⁹Si": {"I": "1/2", "γ/2π_MHz/T": -8.465, "natural_abundance_percent": 4.6832, "tests_on_radicals": {"with s-like spin": {"all_electron_a_in_HSE06_MHz": -416, "VASP's_error_percent": {"HSE06": 1, "r²SCAN": -5, "PBEsol": 2}}, "with pure p spin": {"all_electron_a_in_HSE06_MHz": -145, "VASP's_error_percent": {"HSE06": 3, "r²SCAN": -15, "PBEsol": 8}}, "VASP's_error_in_b_in_HSE06_percent": -1}}}, "about_the_shells": "No symmetry was imposed on the runs. The approximate point group has those of the crystal's operations that keep the nearby atoms within 0.07 Å (0.2 Å in a flexible network, if its bonds match), and the main spins and their couplings within 15%, in HSE06 or on a mesh if one was run. Spins and tensors are averaged over it, since the supercell and its k-point often have less symmetry than the defect. Where they split like nuclei by more than that, the group found is too low. A shell is the nuclei of one element that lie about as far from the defect's middle and whose principal values match within about 5% of the largest, by symmetry or by chance. Its values are their mean, and its place, neighbours and axis are those of one of them. Only the defect's own atoms, those with the most spin and the most strongly coupled are given, and none that lies nearly as close to the defect's image in the next cell. The values are for one frozen structure, whose spin can be gathered on fewer atoms than ESR finds. A real centre that hops or tunnels between like distortions shows their average, and one on another of the host's sites may differ.", "approximate_point_group": "C3h", "shells": [{"nucleus": "¹⁹⁷Au", "count": 1, "role": "the defect's own and the one with the most spin in HSE06", "place_Å": "0.00 0.00 0.00", "neighbours": "9 N at 2.54 to 2.88 Å and 3 Si at 2.70 Å", "spin_on_each_atom": {"HSE06": 0.445, "DD-PBE0": 0.445, "r²SCAN": 0.429, "PBEsol": 0.405}, "spin_in_its_sphere_in_HSE06": {"s": 0.379, "p": 0.002, "d": -0.003}, "isotropic_a_MHz": {"HSE06": 2562, "DD-PBE0": 2555, "r²SCAN": 2630, "PBEsol": 2398}, "core's_part_of_a_in_HSE06_MHz": 13.2, "axial_b_MHz": {"HSE06": 0.97, "DD-PBE0": 1.01, "r²SCAN": 0.88, "PBEsol": 0.72}, "principal_values_in_HSE06_MHz": [2564, 2561, 2561]}, {"nucleus": "¹⁴N", "count": 3, "place_Å": "-2.53 0.21 0.00", "from_the_nearest_atom_with_the_most_spin_Å": 2.54, "neighbours": "3 Si at 1.75 to 1.77 Å", "spin_on_each_atom": {"HSE06": 0.084, "DD-PBE0": 0.084, "r²SCAN": 0.087, "PBEsol": 0.086}, "spin_in_its_sphere_in_HSE06": {"s": 0.005, "p": 0.055}, "isotropic_a_MHz": {"HSE06": 11.8, "DD-PBE0": 11.8, "r²SCAN": 13.4, "PBEsol": 9.06}, "core's_part_of_a_in_HSE06_MHz": -4.38, "axial_b_MHz": {"HSE06": 4.49, "DD-PBE0": 4.49, "r²SCAN": 4.72, "PBEsol": 4.44}, "principal_values_in_HSE06_MHz": [20.8, 7.41, 7.32], "axis_of_b_in_HSE06": "1.00 -0.07 0.00", "quadrupole_coupling_eQVzz/h_MHz": {"HSE06": -1.82, "DD-PBE0": -1.83, "r²SCAN": -1.79, "PBEsol": -1.6}, "η_in_HSE06": 0.01}, {"nucleus": "¹⁴N", "count": 6, "place_Å": "-1.40 -2.04 -1.47", "from_the_nearest_atom_with_the_most_spin_Å": 2.88, "neighbours": "3 Si at 1.74 to 1.75 Å", "spin_on_each_atom": {"HSE06": 0.032, "DD-PBE0": 0.032, "r²SCAN": 0.032, "PBEsol": 0.032}, "spin_in_its_sphere_in_HSE06": {"s": 0.002, "p": 0.016}, "isotropic_a_MHz": {"HSE06": 4.76, "DD-PBE0": 4.75, "r²SCAN": 5.52, "PBEsol": 3.86}, "core's_part_of_a_in_HSE06_MHz": -1.26, "axial_b_MHz": {"HSE06": 1.43, "DD-PBE0": 1.44, "r²SCAN": 1.54, "PBEsol": 1.43}, "principal_values_in_HSE06_MHz": [7.62, 3.35, 3.29], "axis_of_b_in_HSE06": "0.43 0.85 0.29", "quadrupole_coupling_eQVzz/h_MHz": {"HSE06": -2.31, "DD-PBE0": -2.32, "r²SCAN": -2.27, "PBEsol": -2.12}, "η_in_HSE06": 0.03}, {"nucleus": "²⁹Si", "count": 3, "place_Å": "2.44 -1.15 0.00", "from_the_nearest_atom_with_the_most_spin_Å": 2.7, "neighbours": "4 N at 1.73 to 1.77 Å", "spin_on_each_atom": {"HSE06": 0.012, "DD-PBE0": 0.012, "r²SCAN": 0.012, "PBEsol": 0.012}, "spin_in_its_sphere_in_HSE06": {"d": 0.002}, "isotropic_a_MHz": {"HSE06": 3.4, "DD-PBE0": 3.34, "r²SCAN": 5.11, "PBEsol": 1.59}, "axial_b_MHz": {"HSE06": -0.64, "DD-PBE0": -0.64, "r²SCAN": -0.63, "PBEsol": -0.64}, "principal_values_in_HSE06_MHz": [4.15, 3.92, 2.13], "axis_of_b_in_HSE06": "-0.41 0.91 0.00"}, {"nucleus": "²⁹Si", "count": 6, "place_Å": "0.22 -2.71 -1.46", "from_the_nearest_atom_with_the_most_spin_Å": 3.09, "neighbours": "4 N at 1.72 to 1.75 Å", "spin_on_each_atom": {"HSE06": 0.002, "DD-PBE0": 0.002, "r²SCAN": 0.001, "PBEsol": 0.003}, "isotropic_a_MHz": {"HSE06": -0.82, "DD-PBE0": -0.85, "r²SCAN": -0.7, "PBEsol": -1.28}, "axial_b_MHz": {"HSE06": -0.55, "DD-PBE0": -0.55, "r²SCAN": -0.56, "PBEsol": -0.62}, "principal_values_in_HSE06_MHz": [-1.91, -0.33, -0.22], "axis_of_b_in_HSE06": "-0.62 0.66 0.43"}, {"nucleus": "¹⁴N", "count": 6, "place_Å": "2.79 -4.42 1.45", "from_the_nearest_atom_with_the_most_spin_Å": 5.42, "neighbours": "3 Si at 1.73 to 1.74 Å", "spin_on_each_atom": {"HSE06": 0.003, "DD-PBE0": 0.003, "r²SCAN": 0.003, "PBEsol": 0.003}, "spin_in_its_sphere_in_HSE06": {"p": 0.001}, "isotropic_a_MHz": {"HSE06": 0.87, "DD-PBE0": 0.86, "r²SCAN": 0.97, "PBEsol": 1.09}, "core's_part_of_a_in_HSE06_MHz": -0.07, "axial_b_MHz": {"HSE06": 0.13, "DD-PBE0": 0.13, "r²SCAN": 0.14, "PBEsol": 0.14}, "principal_values_in_HSE06_MHz": [1.12, 0.75, 0.73], "axis_of_b_in_HSE06": "-0.58 0.72 -0.38", "quadrupole_coupling_eQVzz/h_MHz": {"HSE06": -2.37, "DD-PBE0": -2.38, "r²SCAN": -2.31, "PBEsol": -2.21}, "η_in_HSE06": 0.09}, {"nucleus": "²⁹Si", "count": 6, "place_Å": "3.59 -3.92 2.91", "from_the_nearest_atom_with_the_most_spin_Å": 6.06, "neighbours": "4 N at 1.73 Å", "spin_on_each_atom": {"HSE06": 0.0, "DD-PBE0": 0.0, "r²SCAN": 0.0, "PBEsol": 0.0}, "isotropic_a_MHz": {"HSE06": -0.98, "DD-PBE0": -0.97, "r²SCAN": -1.11, "PBEsol": -1.38}, "axial_b_MHz": {"HSE06": -0.05, "DD-PBE0": -0.05, "r²SCAN": -0.05, "PBEsol": -0.05}, "principal_values_in_HSE06_MHz": [-1.08, -0.93, -0.92], "axis_of_b_in_HSE06": "0.61 -0.60 0.52"}, {"nucleus": "²⁹Si", "count": 6, "place_Å": "2.43 -1.15 2.91", "from_the_nearest_atom_with_the_most_spin_Å": 3.96, "neighbours": "4 N at 1.73 to 1.74 Å", "spin_on_each_atom": {"HSE06": 0.002, "DD-PBE0": 0.002, "r²SCAN": 0.002, "PBEsol": 0.003}, "spin_in_its_sphere_in_HSE06": {"d": 0.001}, "isotropic_a_MHz": {"HSE06": 0.49, "DD-PBE0": 0.5, "r²SCAN": 0.34, "PBEsol": 0.17}, "axial_b_MHz": {"HSE06": -0.25, "DD-PBE0": -0.25, "r²SCAN": -0.26, "PBEsol": -0.28}, "principal_values_in_HSE06_MHz": [0.94, 0.56, -0.01], "axis_of_b_in_HSE06": "0.84 0.51 0.17"}], "agreement_between_methods": {"about": "Each is against HSE06. The overlap is 1 − Σ|s − s′|/Σ(|s| + |s′|) over all atoms, and is 1 where their spins are the same. The counts and the mean are over the shells above that have a principal value of 5 MHz or more in HSE06, and the mean is of the changes' sizes, in the principal value whose axis lies nearest to that of HSE06's largest. DD-PBE0 has nearly HSE06's share of exact exchange in this host, so their agreement is little test.", "DD-PBE0": {"overlap_of_the_atoms'_spins": 1.0, "shells_with_the_same_sign_of_a": "3 of 3", "same_strongest_shell": true, "mean_change_in_the_largest_principal_value_percent": 0}, "r²SCAN": {"overlap_of_the_atoms'_spins": 0.98, "shells_with_the_same_sign_of_a": "3 of 3", "same_strongest_shell": true, "mean_change_in_the_largest_principal_value_percent": 8}, "PBEsol": {"overlap_of_the_atoms'_spins": 0.96, "shells_with_the_same_sign_of_a": "3 of 3", "same_strongest_shell": true, "mean_change_in_the_largest_principal_value_percent": 11}}, "host_crystal": {"space_group": "P6_3/m", "primitive_cell_Å": ["0.0000 0.0000 -2.9061", "3.8027 -6.5865 0.0000", "-7.6055 0.0000 0.0000"], "supercell_matrix": [[0, 2, 1], [0, 1, -1], [-4, -1, 0]], "nearest_image_Å": 13.2}, "run_times": ["a rough start in PBEsol or PBEsol+U, an HSE06 relaxation, and the couplings in HSE06 and then in the three other methods, in VASP (169 atoms): 2,186 s on 16 vCPUs (AMD EPYC)."]}